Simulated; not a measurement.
{"formula": "ZrOS", "space_group": "P2_13", "property": "doping limits", "method": {"name": "r²SCAN supercells of the charged native defects, at one k-point, corrected for their size, and set against HSE06's band edges", "program": "VASP 6.6.1, with our DFT code for the band edges and the permittivity, and pydefect 0.10.1 for the correction", "known_error": "Where two crystals' limits differed by 0.75 eV or more, the one with the lower value had reached the higher measured carrier density in 26 of 26 p-type pairs, mostly against three oxides, and 36 of 47 n-type ones, and in wide gaps the limits can be too hopeful by 0.7 eV or more."}, "notes": ["The limits are from vacancies of Zr, O and S; interstitial Zr, O and S; the antisites O on Zr, S on Zr, Zr on O and Zr on S. Net charges are in brackets, with any spin. With its electrons paired, each is taken at its usual charges, or, if it has none, at growing charges of both signs, up to one that is too great for it, and beyond 4 only as far as its ions' full charges lead. Unpaired electrons are tried where one of those states has a level for them. A listed state needn't be the defect's stable one anywhere in the gap, and at a high charge may include carriers that the host traps beside it. The supercell has 48 atoms, and its images lie 9.9 Å apart. There, at one mean-value k-point, away from Γ, VASP relaxed 96 defect structures with PBEsol, and then, with r²SCAN, each defect's best at each charge that it held. A relaxation stops, often at its first step in the second functional, once it is predicted to gain under 4 meV more in the first or 8 meV in the second, and that gain is counted. One that runs out of steps may have up to 50 meV left. The size correction (after Kumagai and Oba) uses a static permittivity of 16.9.", "A limit is the Fermi level at which the first of these native defects costs nothing, and says nothing of whether a dopant dissolves or is shallow.", "Aligned by the mean electrostatic potential, HSE06's valence-band top lies 0.42 eV below r²SCAN's, and its conduction-band bottom 0.27 eV above r²SCAN's, whose gap is 2.85 eV with the supercell's settings. HSE06 can make a gap this wide too narrow, and both limits too hopeful. In our tests the limits were up to 0.7 eV too hopeful in main-group oxides and nitrides, and the gaps fell shortest in salts, while those of titanates and a tantalate were about right. The chemical potentials are bounded by the crystal's competing phases, calculated in our DFT code with r²SCAN at 0 K, and by O₂ at 1000 K and 1 bar, with free energies from CODATA and the NIST-JANAF tables. Any lower form of its own formula is ignored.", "The remaining notes are on the crystal's structure and ground state.", "The gap in r²SCAN is typically 20 to 30% too narrow, by our tests."], "structure": {"cell": {"a": 5.723}, "sites": [["Zr", "4a", 0.3213, 0.3213, 0.3213], ["O", "4a", 0.905, 0.905, 0.905], ["S", "4a", 0.5821, 0.5821, 0.5821]], "relaxed_in": "r²SCAN", "starting_structure": "a measured one from the Crystallography Open Database"}, "values": {"host_band_gap_eV": 3.54, "p_type_limit_above_valence_band_eV": 0.48, "n_type_limit_below_conduction_band_eV": -0.2, "growth_for_these_limits": "the best for each doping"}, "ground_state": {"method": "r²SCAN", "program": "our DFT code", "energy_above_hull_meV_per_atom": 0, "magnetic_order": "none"}, "notes_on_the_results": {"notes": ["p-type limit: 0.48 eV, counted from the valence-band top into the gap. With the Fermi level there, the O vacancy (2+) costs nothing. This is in the growth that favours p-type doping most, with chemical potentials, counted from the elements at 0 K, of −5.34 eV for Zr, −2.94 eV for O and −0.11 eV for S, in equilibrium with solid ZrO₂ from the Materials Project and solid ZrS₃ from the Materials Project.", "In that growth, with the Fermi level at the valence-band top, the formation energies, in the order in which the donors would pin it, are −0.96 eV for the O vacancy (2+), −0.89 eV for the S vacancy (2+), 1.35 eV for Zr on S (6+), 1.45 eV for Zr on O (6+), 2.61 eV for Zr on O (7+, spin 1/2), 1.90 eV for Zr on S (5+, spin 1/2), 1.99 eV for Zr on O (5+, spin 1/2), 2.06 eV for interstitial Zr (4+), 0.74 eV for the O vacancy (+, spin 1/2), 3.07 eV for Zr on S (4+), 4.01 eV for O on Zr (5+, spin 1/2), 2.74 eV for S on Zr (3+, spin 1/2), 3.75 eV for S on Zr (4+), 4.13 eV for O on Zr (4+), 3.11 eV for interstitial Zr (3+, spin 1/2), 4.70 eV for Zr on O (4+), 1.26 eV for the S vacancy (+, spin 1/2), 4.10 eV for Zr on S (3+, spin 3/2), 4.63 eV for Zr on O (3+, spin 1/2), 6.77 eV for O on Zr (3+, spin 1/2), 4.82 eV for S on Zr (2+), 5.82 eV for Zr on S (2+, spin 1), 6.93 eV for Zr on O (2+, spin 1), 3.76 eV for S on Zr (+, spin 1/2), 7.58 eV for O on Zr (2+, spin 1), 7.85 eV for Zr on S (+, spin 1/2), 8.09 eV for O on Zr (+, spin 1/2) and 9.28 eV for Zr on O (+, spin 3/2). Where a defect costs more at a greater charge, by these energies it never takes that charge with the Fermi level in the gap. Around the O vacancy (2+), its 3 nearest Zr (at first 2.09 Å away) move about 0.3 Å outwards.", "n-type limit: −0.20 eV, counted from the conduction-band bottom into the gap, and so inside the band. Only with the Fermi level there would the Zr vacancy (4−) cost nothing. In a gap this wide, the error in that edge leaves it open whether n-type doping is hindered. This is in the growth that favours n-type doping most, with chemical potentials, counted from the elements at 0 K, of −1.98 eV for Zr, −4.62 eV for O and −1.79 eV for S, in equilibrium with solid ZrO₂ from the Materials Project and solid Zr₂S₃ (structure by analogy). The limit depends on how stable solid Zr₂S₃ really is, for which only a predicted structure was used.", "In that growth, with the Fermi level at the conduction-band bottom, the formation energies, in the order in which the acceptors would pin it, are 0.81 eV for the Zr vacancy (4−), 5.01 eV for O on Zr (6−), 2.72 eV for the Zr vacancy (3−, spin 1/2), 5.63 eV for O on Zr (5−, spin 1/2), 4.98 eV for O on Zr (4−), 5.10 eV for Zr on S (4−), 5.37 eV for S on Zr (4−), 4.28 eV for interstitial S (3−, spin 1/2), 2.86 eV for interstitial O (2−), 4.95 eV for Zr on S (3−, spin 1/2), 3.97 eV for interstitial S (2−), 8.01 eV for Zr on O (4−), 6.15 eV for S on Zr (3−, spin 1/2), 6.43 eV for O on Zr (3−, spin 1/2), 4.60 eV for Zr on S (2−), 7.25 eV for Zr on O (3−, spin 1/2), 6.50 eV for S on Zr (2−), 7.06 eV for Zr on O (2−, spin 1), 4.24 eV for interstitial O (−, spin 1/2), 8.93 eV for O on Zr (2−, spin 1), 4.76 eV for Zr on S (−, spin 1/2), 5.39 eV for interstitial S (−, spin 1/2), 7.27 eV for Zr on O (−, spin 1/2), 8.02 eV for S on Zr (−, spin 1/2) and 11.49 eV for O on Zr (−, spin 3/2). Where a defect costs more at a greater charge, by these energies it never takes that charge with the Fermi level in the gap. For a lower form of O on Zr (6−) there is only a rough estimate from PBEsol, by which it would pin the Fermi level later. Around the Zr vacancy (4−), its 3 nearest O (at first 2.09 Å away) move about 0.15 Å outwards.", "The S vacancy (2−), the S vacancy (−), S on Zr (6−) and S on Zr (5−) are left out, since each doesn't hold that charge here, and gives electrons to the conduction band or to distant atoms. Whether a defect holds a charge was tested only in PBEsol or r²SCAN, so a state that is left out might be held with the Fermi level between r²SCAN's band edge and HSE06's. The n-type limit lies beyond r²SCAN's own band edge, so such a state could pin the Fermi level sooner. A hole or an electron in a wide orbital that is made of a band's own states is taken to move with that band's edge from r²SCAN to HSE06. The formation energies above include that change, which is 0.84 eV for S on Zr (2+), 0.84 eV for S on Zr (4+), 0.42 eV for Zr on O (7+, spin 1/2), 0.27 eV for interstitial S (3−, spin 1/2), 0.27 eV for Zr on O (2−, spin 1), 1.10 eV for Zr on O (4−), 0.27 eV for Zr on O (−, spin 1/2), 0.55 eV for Zr on O (3−, spin 1/2) and 0.27 eV for Zr on S (3−, spin 1/2).", "The remaining notes are on the crystal's structure and ground state.", "An estimate puts this formula's other structure higher. It rests on a stored DFT result in our DFT code's r²SCAN+rVV10, shifted by a fit to the scale of our DFT code's r²SCAN. Only the shift depends on a structure that a learned potential relaxed."]}, "run_times": {"this_property": ["Our DFT code, r²SCAN single point (12 atoms, 54 k-points): 7 s on 4 vCPUs (AMD EPYC).", "Our DFT code, HSE06 single point with band energies (12 atoms, 54 k-points, bands at 3 k-points): 35 s on 16 vCPUs (AMD EPYC).", "Our DFT code, r²SCAN single point with band energies (12 atoms, 5×5×5 k-mesh, bands at 4 k-points): 8 s on 4 vCPUs (AMD EPYC).", "Our DFT code, r²SCAN DFPT Γ-point phonons, permittivity and Born charges with their ground state (12 atoms, 54 k-points, further k-points of its own for the field's response): 15 s on 16 vCPUs (AMD EPYC).", "pydefect, finite-size charge corrections, 160 runs: 1 to 4 s each on 4 vCPUs, summing to 5.7 min.", "Its runs, timed or not, include those on the perfect crystal, and any on an element, but not those behind its hull of competing phases."]}}